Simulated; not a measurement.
{"formula": "CrNb2Te4", "space_group": "C2/m", "property": "altermagnetism and spin splitting", "method": {"name": "r²SCAN", "program": "dft", "known_error": "Its classing of a given order agreed with a second analysis for all 137 antiferromagnets in our tests, so it is as sure as the calculated order and structure."}, "notes": ["The values leave out spin–orbit coupling.", "The remaining notes are on the crystal's structure and ground state.", "r²SCAN can give a metal moments that are too large, or that the real one lacks, and can choose the wrong order."], "values": {"is_altermagnet": false, "largest_spin_moment_within_a_sphere_μB": 3.52}, "structure": {"cell": {"a": 14.862, "b": 3.741, "c": 6.822, "beta": 115.45}, "sites": [["Cr", "2a", 0, 0, 0], ["Nb", "4i", 0.2558, 0, 0.3279], ["Te", "4i", 0.1007, 0, 0.4479], ["Te", "4i", 0.36, 0, 0.0205]], "relaxed_in": "r²SCAN", "starting_structure": "a calculated one from the Alexandria database"}, "ground_state": {"method": "r²SCAN", "program": "dft", "energy_above_hull_meV_per_atom": 15, "magnetic_order": "antiferromagnetic"}, "notes_on_the_results": {"notes": ["In the calculated order, spins are parallel out to 3.74 Å, and opposed in all of the Cr–Cr pairs at 6.82 Å and in none at 7.48 Å. The real crystal's pattern can be another.", "It isn't an altermagnet, since a translation takes one spin's atoms to the other's, which makes the two spins' bands the same at every k-point. None of the orders that were searched is one."]}}